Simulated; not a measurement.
{"formula": "La2AgF8", "space_group": "C2/m", "property": "magnetic ground state among collinear orders", "method": {"name": "r²SCAN", "program": "dft", "known_error": "On insulators without a U in our tests, it told rightly whether a magnet has a net moment or is an antiferromagnet in 124 of 135, missed measured ordered moments by 0.4 μB on average, and gave an order to 9 of 22 that really have none. Its competing phases and elements may have used any of our builds. Put on one zero, their energies agreed within 0.13 meV per atom in nine of ten, but about one magnetic run in fifty ended in another state."}, "notes": ["The moments are spins alone, and a site's is that within a sphere whose radius is about 0.4 of its atom's shortest bond.", "A label such as F3 counts that element's sites, in the structure's order."], "caution": "Some of these results are doubtful; see the notes after them.", "structure": {"cell": {"a": 7.556, "b": 11.326, "c": 4.42, "beta": 105.64}, "sites": [["Ag", "2a", 0, 0, 0], ["La", "4g", 0, 0.3295, 0], ["F", "4h", 0, 0.2596, 0.5], ["F", "4i", 0.3725, 0, 0.7184], ["F", "8j", 0.1872, 0.1393, 0.0702]], "relaxed_in": "r²SCAN", "starting_structure": "a calculated one from the Alexandria database"}, "values": {"magnetic_order": "antiferromagnetic", "kind_of_order_is_decided_in_this_method": true, "net_moment_μB_per_formula_unit": 0.0, "site_moments_μB": {"Ag": [0.58, -0.58], "F3": [0.1, -0.1]}, "list_of_orders": [{"order": "the ground state's order (spins opposed in none of the Ag–Ag pairs at 4.42 Å and half at 6.81 Å)", "energy_meV_per_magnetic_atom": -2.0}, {"order": "spins opposed in all of the Ag–Ag pairs at 4.42 Å and half at 6.81 Å", "energy_meV_per_magnetic_atom": -2.0}, {"order": "spins opposed in all of the Ag–Ag pairs at 4.42 Å and all at 6.81 Å", "energy_meV_per_magnetic_atom": -1.4}, {"order": "spins opposed in none of the Ag–Ag pairs at 4.42 Å and all at 6.81 Å", "energy_meV_per_magnetic_atom": -1.3}, {"order": "parallel spins", "energy_meV_per_magnetic_atom": 0}]}, "ground_state": {"method": "r²SCAN", "program": "dft", "energy_above_hull_meV_per_atom": 113}, "notes_on_the_results": {"notes": ["By their coarse meshes of k-points, the list's energies can be several meV off.", "Spins are parallel out to 4.42 Å, and opposed in half of the Ag–Ag pairs at 6.81 Å and in 2/3 at 7.55 Å. The spins form alternating (110) layers, 6.1 Å apart.", "This is the lowest state found from seven collinear starts. The list's distances and energies, per Ag, are from rougher runs with fewer k-points, on the structure relaxed from parallel spins. With the full k-points, and relaxed only where that promised a gain, this state lies 2.0 meV per Ag below parallel spins. Relaxing this order promised next to no gain, so its structure is the one to which the parallel start relaxed. The list leaves out further states, from −0.1 up.", "Without a U, the gap in r²SCAN of a compound with moments on an open d shell can be several times too narrow."]}}